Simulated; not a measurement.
{"material": "amorphous SiO₂/largely crystalline HfO₂ with an oxide layer of 50% Tb and 50% Zr", "family": "dipole layers between amorphous silica and largely crystalline hafnia", "design": {"dopant": "Zr", "codopant": "Tb", "share": 50}, "added_cations_1e14_per_cm2": {"Tb": 3.63, "Zr": 3.63}, "method": "Learned potentials made this structure. NEP89 quenched the two films, and PET-MAD relaxed them, and then, with every mass set to 25 u, melted the middle of the stack at 5000 K, held it at 3200 K for 4.5 ps, cooled it to 1400 K in 9 ps and then to 100 K, and relaxed it. r²SCAN in our DFT code at 500 eV (PAW, Γ point, dipole correction) then relaxed it for up to 12 steps, towards 0.12 eV/Å. Atoms tagged 0 stayed where the potentials put them, and those tagged 2 moved as one body. The undoped stacks' and crystalline oxides' values were calculated beforehand in our DFT code, with the same PAW files. A threshold shift is the vacuum step of a blank, which is the same stack with a layer of HfO₂, less this stack's. The learned potential is poor for open 4f shells, so it melted Y in place of Tb, and only the DFT relaxation tells the two apart. There Tb is trivalent, with its 4f electrons held in the core, so their levels are left out of the gap.", "check_against_measurements": "This method missed its check: for six elements, differences between mean shifts were 0.32 V off, where 0.25 was allowed and predicting no change gives 0.44. That supports a large change's direction, and not its size. The other quantities are unchecked. No measured shift was compared for Tb. No measured shift was compared for Zr.", "limits": "There is no silicon channel, gate metal or fixed charge, and the layer was put at the interface by hand. The potentials have no explicit long-range electrostatics. PET-MAD's energies favour large dipoles more than r²SCAN's do, so it probably exaggerates differences between layers. The slab's free faces can set its gap. The melt's height is fixed by an assumed volume for each oxide, which the added thickness mostly repeats.", "note": "This is one small glass. Its step scatters from glass to glass by 0.6 to 1.2 V, depending on the layer, so only the mean of many is a prediction. A state's shares are as our DFT code divides it among the atoms, and another division would give other shares.", "caution": "Some of these results are doubtful; see the notes after them.", "zero_of_the_shifts": "The blank only adds HfO₂ to HfO₂, which should shift nothing, yet its vacuum step lies 0.26 ± 0.05 V from that of the stack with no layer, for an unknown cause. So the zero of these shifts is unsure by about that much, and those from the blank were mostly more negative than the measured ones.", "threshold_shift_of_all_cells_V": {"mean": -0.348, "standard_error": 0.06, "cells": 125, "mean_from_the_stack_with_no_layer": -0.085}, "r2SCAN": {"vacuum_step_hafnia_less_silica_eV": -0.69, "slab_gap_eV": 3.582, "highest_filled_state_shares": {"O": 0.95, "Si": 0.0, "Hf": 0.05, "Zr": 0.0, "Tb": 0.0}, "lowest_empty_state_shares": {"O": 0.35, "Si": 0.01, "Hf": 0.06, "Zr": 0.53, "Tb": 0.05}, "threshold_shift_V": -0.336, "largest_force_left_eV_per_angstrom": 0.075, "dopants": {"Tb": {"effective_coordination_number": 4.52, "oxygen_bond_angstrom": 2.215, "share_of_its_oxygens_on_Si": 0.39, "share_of_its_oxygens_on_Hf": 0.44}, "Zr": {"effective_coordination_number": 5.4, "oxygen_bond_angstrom": 2.089, "share_of_its_oxygens_on_Si": 0.16, "share_of_its_oxygens_on_Hf": 0.74}}, "Si_O_Si_bridges": 42, "oxygens_on_one_Si": 12, "O_O_bonds": 0}, "structure_from_the_learned_potentials": {"cell_angstrom": [10.5, 10.5, 29.0], "elements": "O Si O Si O O O O O O Si O Si O O O O Si O Si O O O Si O O Si O O O O Si Si Si O O Si O Si O O O O O O O Si Si Si O Si O Si Si O Si O O O O Si O Si Si O O O O O O Si O O Hf O O O O O O O Hf O O Hf O O Hf Hf Hf Hf O O O O O Hf O O O O O Hf O Hf Hf Hf O Hf O Hf Hf O O O Hf O Hf Hf O O O O Hf O O O O O O Hf O O Hf O O Hf O O Hf Hf O O O O Zr O Tb O O Tb O O Tb O Zr O O O O Tb O O Zr O Zr", "tags": "1000110001011011010110111001100111110001110011100010011110000100000001001121121222111222111222112121122121211221121121122122122221122211211222111111111111111111111111", "positions_angstrom": [[1.596, 3.669, 9.717], [8.499, 0.38, 6.282], [6.005, 5.307, 7.874], [9.253, 5.872, 6.817], [6.204, 1.555, 11.833], [6.744, 3.57, 9.935], [2.183, 1.842, 8.063], [8.112, 10.235, 7.725], [0.698, 2.908, 6.142], [6.281, 8.974, 9.095], [9.8, 2.844, 6.989], [8.619, 2.45, 11.171], [1.065, 2.177, 9.195], [5.594, 0.103, 7.256], [3.376, 3.045, 11.633], [7.65, 4.469, 12.531], [1.512, 9.627, 7.731], [6.546, 8.181, 10.46], [10.091, 1.973, 8.326], [9.012, 6.565, 9.716], [4.272, 4.206, 9.452], [7.318, 10.379, 5.27], [6.883, 1.022, 9.524], [2.423, 6.556, 12.437], [6.967, 9.376, 11.547], [7.854, 5.862, 5.985], [1.434, 7.113, 5.968], [2.301, 3.06, 14.39], [2.847, 8.459, 9.687], [1.994, 0.681, 5.702], [9.397, 4.352, 7.356], [10.175, 7.792, 12.132], [0.451, 6.572, 16.512], [2.999, 4.095, 10.487], [0.852, 6.764, 12.663], [4.441, 10.102, 11.164], [5.011, 2.874, 6.067], [5.503, 6.865, 5.767], [4.252, 7.87, 5.775], [7.535, 6.976, 10.243], [8.814, 7.452, 12.922], [0.972, 1.229, 10.464], [9.069, 6.907, 8.08], [4.816, 9.271, 5.059], [10.062, 7.487, 10.504], [3.056, 8.117, 12.289], [7.108, 2.161, 10.601], [2.5, 8.381, 8.123], [2.096, 2.129, 6.458], [8.59, 2.023, 6.26], [3.83, 8.594, 10.934], [5.71, 4.23, 5.486], [5.738, 3.947, 8.75], [8.942, 4.108, 11.623], [10.24, 3.923, 12.555], [5.828, 10.434, 12.022], [2.757, 5.596, 11.182], [1.685, 7.072, 7.587], [0.053, 6.23, 5.849], [9.991, 10.393, 5.976], [1.025, 9.971, 6.201], [3.217, 0.479, 14.745], [6.66, 10.376, 8.437], [6.28, 5.552, 6.273], [3.852, 8.416, 7.241], [5.303, 1.534, 5.185], [3.381, 3.003, 6.033], [5.571, 2.79, 7.612], [1.128, 8.597, 5.373], [0.096, 9.32, 12.272], [5.718, 0.02, 5.632], [2.946, 6.941, 5.282], [8.127, 10.439, 20.324], [8.15, 9.256, 18.596], [6.374, 9.233, 22.121], [1.435, 7.733, 16.97], [4.466, 8.607, 16.636], [6.372, 3.986, 22.123], [2.948, 0.24, 17.806], [8.125, 3.66, 23.934], [8.124, 8.912, 23.934], [4.622, 5.101, 22.416], [6.043, 7.916, 14.719], [0.813, 10.486, 20.028], [9.79, 1.427, 19.806], [9.873, 9.235, 22.118], [1.131, 1.218, 23.881], [8.123, 10.349, 22.408], [4.578, 4.282, 18.258], [1.167, 4.025, 17.864], [7.074, 4.206, 14.411], [9.876, 1.26, 21.927], [4.625, 1.218, 23.88], [2.87, 3.988, 22.123], [10.373, 5.681, 17.865], [8.522, 9.819, 14.815], [4.625, 10.348, 22.409], [5.235, 7.626, 18.888], [1.121, 3.658, 23.941], [10.069, 8.269, 18.826], [9.793, 6.979, 15.517], [6.374, 6.511, 21.932], [2.873, 7.764, 23.513], [8.223, 5.249, 20.28], [2.873, 2.511, 23.508], [8.157, 7.907, 14.775], [9.874, 2.514, 23.509], [6.33, 5.33, 18.113], [1.114, 9.484, 18.247], [1.119, 8.911, 23.935], [1.123, 5.099, 22.416], [9.728, 6.522, 19.779], [0.834, 10.438, 16.411], [2.876, 1.264, 21.921], [7.921, 7.708, 19.866], [2.908, 6.625, 19.862], [4.619, 3.658, 23.937], [6.5, 6.311, 19.851], [4.438, 9.54, 18.554], [9.876, 3.983, 22.122], [8.116, 1.221, 23.878], [1.095, 5.864, 20.3], [1.13, 6.471, 23.885], [1.122, 10.351, 22.408], [8.634, 3.124, 15.022], [2.878, 6.514, 21.929], [2.872, 9.239, 22.126], [9.873, 6.51, 21.931], [8.125, 6.47, 23.887], [2.701, 8.481, 19.231], [6.422, 1.308, 19.786], [6.372, 1.261, 21.922], [4.625, 8.908, 23.934], [6.374, 7.762, 23.513], [5.176, 2.595, 18.938], [4.794, 10.438, 20.298], [9.874, 7.766, 23.51], [4.605, 5.344, 20.217], [6.397, 10.364, 18.262], [6.371, 2.513, 23.506], [8.125, 5.1, 22.414], [4.624, 6.468, 23.891], [4.488, 5.503, 16.47], [5.376, 10.481, 13.533], [5.108, 7.592, 10.893], [5.872, 7.073, 16.68], [0.524, 2.92, 19.284], [4.149, 8.931, 14.554], [3.164, 6.127, 13.811], [0.496, 2.658, 16.467], [4.036, 1.985, 13.3], [0.127, 1.539, 14.056], [9.438, 0.268, 18.058], [9.412, 0.874, 15.882], [9.168, 5.022, 10.294], [2.259, 1.317, 16.232], [2.743, 5.206, 18.478], [7.612, 8.066, 17.014], [8.06, 2.373, 19.509], [5.104, 3.586, 14.428], [10.233, 0.826, 12.066], [7.2, 5.835, 15.357], [3.066, 3.246, 16.987], [3.318, 4.656, 15.163], [1.25, 5.199, 15.814], [0.196, 3.461, 14.486]]}, "structure_after_r2SCAN": {"cell_angstrom": [10.5, 10.5, 29.0], "elements": "O Si O Si O O O O O O Si O Si O O O O Si O Si O O O Si O O Si O O O O Si Si Si O O Si O Si O O O O O O O Si Si Si O Si O Si Si O Si O O O O Si O Si Si O O O O O O Si O O Hf O O O O O O O Hf O O Hf O O Hf Hf Hf Hf O O O O O Hf O O O O O Hf O Hf Hf Hf O Hf O Hf Hf O O O Hf O Hf Hf O O O O Hf O O O O O O Hf O O Hf O O Hf O O Hf Hf O O O O Zr O Tb O O Tb O O Tb O Zr O O O O Tb O O Zr O Zr", "tags": "1000110001011011010110111001100111110001110011100010011110000100000001001121121222111222111222112121122121211221121121122122122221122211211222111111111111111111111111", "positions_angstrom": [[1.586, 3.641, 9.721], [8.499, 0.38, 6.282], [6.005, 5.307, 7.874], [9.253, 5.872, 6.817], [6.201, 1.505, 11.854], [6.711, 3.547, 9.948], [2.183, 1.842, 8.063], [8.112, 10.235, 7.725], [0.698, 2.908, 6.142], [6.29, 8.965, 9.08], [9.8, 2.844, 6.989], [8.597, 2.419, 11.152], [1.059, 2.152, 9.204], [5.594, 0.103, 7.256], [3.417, 2.95, 11.553], [7.605, 4.416, 12.497], [1.512, 9.627, 7.731], [6.552, 8.159, 10.44], [10.091, 1.973, 8.326], [9.018, 6.526, 9.714], [4.259, 4.211, 9.411], [7.318, 10.379, 5.27], [6.86, 1.01, 9.531], [2.433, 6.471, 12.442], [6.977, 9.347, 11.532], [7.854, 5.862, 5.985], [1.434, 7.113, 5.968], [2.252, 2.958, 14.318], [2.848, 8.446, 9.682], [1.994, 0.681, 5.702], [9.397, 4.352, 7.356], [10.192, 7.682, 12.139], [0.366, 6.406, 16.474], [3.01, 4.042, 10.465], [0.862, 6.656, 12.671], [4.436, 10.053, 11.189], [5.011, 2.874, 6.067], [5.503, 6.865, 5.767], [4.252, 7.87, 5.775], [7.545, 6.961, 10.221], [8.809, 7.337, 12.884], [0.948, 1.18, 10.454], [9.069, 6.907, 8.08], [4.816, 9.271, 5.059], [10.094, 7.411, 10.502], [3.052, 8.031, 12.266], [7.079, 2.141, 10.618], [2.5, 8.381, 8.123], [2.096, 2.129, 6.458], [8.59, 2.023, 6.26], [3.829, 8.546, 10.933], [5.71, 4.23, 5.486], [5.738, 3.947, 8.75], [8.918, 4.071, 11.61], [10.209, 3.903, 12.546], [5.83, 10.379, 12.044], [2.781, 5.524, 11.187], [1.685, 7.072, 7.587], [0.053, 6.23, 5.849], [9.991, 10.393, 5.976], [1.025, 9.971, 6.201], [3.152, 0.35, 14.707], [6.66, 10.376, 8.437], [6.28, 5.552, 6.273], [3.852, 8.416, 7.241], [5.303, 1.534, 5.185], [3.381, 3.003, 6.033], [5.571, 2.79, 7.612], [1.128, 8.597, 5.373], [0.15, 9.198, 12.292], [5.718, 0.02, 5.632], [2.946, 6.941, 5.282], [8.029, 10.278, 20.288], [8.06, 9.104, 18.564], [6.268, 9.081, 22.089], [1.346, 7.565, 16.951], [4.422, 8.469, 16.589], [6.266, 3.834, 22.09], [2.874, 0.08, 17.76], [8.019, 3.508, 23.901], [8.018, 8.76, 23.902], [4.516, 4.949, 22.384], [6.013, 7.787, 14.665], [0.715, 10.312, 19.982], [9.693, 1.253, 19.776], [9.767, 9.082, 22.086], [1.025, 1.066, 23.849], [8.017, 10.197, 22.376], [4.492, 4.145, 18.232], [1.081, 3.857, 17.828], [7.026, 4.101, 14.367], [9.77, 1.108, 21.895], [4.519, 1.066, 23.848], [2.764, 3.835, 22.091], [10.287, 5.51, 17.815], [8.469, 9.711, 14.701], [4.518, 10.196, 22.377], [5.244, 7.51, 18.808], [1.015, 3.506, 23.909], [9.986, 8.102, 18.792], [9.715, 6.834, 15.48], [6.267, 6.358, 21.899], [2.767, 7.612, 23.481], [8.123, 5.094, 20.241], [2.766, 2.359, 23.476], [8.106, 7.802, 14.731], [9.768, 2.362, 23.477], [6.249, 5.174, 18.082], [1.034, 9.321, 18.203], [1.013, 8.759, 23.903], [1.017, 4.947, 22.384], [9.623, 6.36, 19.744], [0.748, 10.308, 16.373], [2.77, 1.112, 21.889], [7.838, 7.547, 19.827], [2.774, 6.451, 19.841], [4.513, 3.506, 23.905], [6.41, 6.157, 19.822], [4.364, 9.381, 18.516], [9.77, 3.831, 22.09], [8.01, 1.069, 23.846], [0.982, 5.677, 20.267], [1.023, 6.319, 23.853], [1.016, 10.198, 22.376], [8.575, 3.013, 14.965], [2.772, 6.362, 21.896], [2.766, 9.087, 22.094], [9.767, 6.358, 21.899], [8.019, 6.318, 23.854], [2.636, 8.306, 19.187], [6.33, 1.16, 19.756], [6.265, 1.109, 21.89], [4.518, 8.756, 23.902], [6.268, 7.61, 23.481], [5.093, 2.46, 18.911], [4.704, 10.275, 20.258], [9.768, 7.614, 23.478], [4.5, 5.218, 20.173], [6.315, 10.242, 18.219], [6.265, 2.361, 23.474], [8.019, 4.948, 22.381], [4.517, 6.316, 23.858], [4.388, 5.402, 16.467], [5.389, 10.39, 13.554], [5.115, 7.561, 10.863], [5.824, 6.938, 16.652], [0.442, 2.732, 19.224], [4.103, 8.797, 14.509], [3.172, 6.062, 13.822], [0.437, 2.513, 16.405], [3.994, 1.883, 13.28], [0.066, 1.432, 13.996], [9.348, 0.104, 18.016], [9.311, 0.773, 15.846], [9.138, 4.973, 10.268], [2.194, 1.162, 16.202], [2.64, 5.034, 18.46], [7.563, 7.962, 16.934], [7.976, 2.213, 19.473], [5.058, 3.485, 14.413], [10.152, 0.682, 12.028], [7.138, 5.703, 15.336], [2.998, 3.109, 16.93], [3.262, 4.539, 15.144], [1.18, 5.06, 15.764], [0.152, 3.351, 14.447]]}, "notes_on_the_results": {"known_limit": "Where our DFT code holds a lanthanide's 4f shell in the core, it uses pslibrary's PAW files with an added f projector. That projector was set by agreement with VASP, so a repeat in VASP isn't wholly independent. "}, "run_times": ["melt and quench of 2 cells with the learned potential PET-MAD, 64 runs (166 atoms): 2,493 to 5,575 s each on 4 vCPUs (AMD EPYC, Intel Xeon).", "r²SCAN relaxation in our DFT code, 127 runs (166 atoms): 112 to 939 s each on 16 vCPUs (AMD EPYC, Intel Xeon).", "HSE06 single point in our DFT code, 4 runs (166 atoms): 434 to 899 s each on 16 vCPUs (AMD EPYC, Intel Xeon)."]}